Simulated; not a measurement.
{"formula": "Cs2KGaCl6", "space_group": "Fm-3m", "property": "relaxed structure and formation energy", "method": {"name": "r²SCAN+rVV10", "program": "dft"}, "notes": ["A learned potential took the relaxation's first steps, and DFT finished it. No distortion of lower symmetry was looked for, except any that an order of spins or orbitals brings, so the crystal may be unstable against one.", "The hull is built from a list of measured and predicted phases of these elements, in the same method. Most of those were relaxed by a learned potential and then loosely by DFT, which in a few left the potential's cell as it was.", "The formation energy is relative to bcc Cs, bcc K, α-Ga and Cl₂ molecules.", "Our list of phases has no other structure of this formula, so none was compared.", "The relaxed crystal is itself among the listed phases, one from the Materials Project.", "The gap of a halide in r²SCAN+rVV10 is typically 25 to 35% too narrow, by our tests."], "values": {"formation_energy_eV_per_atom": -2.017, "energy_above_hull_meV_per_atom": 16, "cohesive_energy_eV_per_atom": 3.35, "band_gap_eV": 4.06, "gap_is_direct": true, "least_direct_gap_eV": 4.06, "density_g_per_cm3": 3.28, "volume_Å3_per_atom": 29.76, "magnetic_order": "none", "dimensions_of_bonding": 3, "is_polar": false, "nearest_neighbours_Å": {"Ga–Cl": 2.37, "K–Cl": 2.93, "Cs–Cl": 3.76}, "neighbours": {"Cs": "12 Cl at 3.76 Å [CsCl₁₂ cuboctahedron]", "K": "6 Cl at 2.93 Å [KCl₆ octahedron]", "Ga": "6 Cl at 2.37 Å [GaCl₆ octahedron]", "Cl": "1 Ga at 2.37 Å, 1 K at 2.93 Å and 4 Cs at 3.76 Å"}, "lowest_mixture_of_other_formulas": [{"formula": "CsGaCl4", "space_group": "Pnma", "share_of_atoms": 0.6, "formation_energy_eV_per_atom": -1.846, "structure_is_from": "the Materials Project"}, {"formula": "CsCl", "space_group": "Pm-3m", "share_of_atoms": 0.2, "formation_energy_eV_per_atom": -2.341, "structure_is_from": "the Materials Project"}, {"formula": "KCl", "space_group": "Fm-3m", "share_of_atoms": 0.2, "formation_energy_eV_per_atom": -2.288, "structure_is_from": "the Materials Project"}], "energy_above_that_mixture_meV_per_atom": 16}, "structure": {"cell": {"a": 10.598}, "sites": [["Cs", "8c", 0.25, 0.25, 0.25], ["K", "4a", 0, 0, 0], ["Ga", "4b", 0.5, 0.5, 0.5], ["Cl", "24e", 0.2767, 0, 0]], "relaxed_in": "r²SCAN+rVV10", "before_relaxation": {"source": "a calculated one from the Alexandria database", "space_group": "Fm-3m", "cell": {"a": 10.88}, "sites": [["Cs", "8c", 0.25, 0.25, 0.25], ["K", "4a", 0, 0, 0], ["Ga", "4b", 0.5, 0.5, 0.5], ["Cl", "24e", 0.279, 0, 0]]}}, "notes_on_the_results": {"notes": ["No moments survive from a start with parallel spins.", "The band gap is direct, at Γ."], "on_the_method": {"known_error": "On compounds with a large volume per atom in our tests, it missed measured formation enthalpies by 0.06 eV per atom and volumes by 1.7% on average. Its competing phases and elements may have used any of our builds. Put on one zero, their energies agreed within 0.13 meV per atom in nine of ten, but about one magnetic run in fifty ended in another state."}}, "run_times": {"relaxation_and_ground_state": ["The learned potential PET-MAD, first guess at the structure, which DFT may not use (10 atoms): 16 s on 4 vCPUs (Intel Xeon).", "r²SCAN+rVV10 single point, 2 runs (10 atoms): 5 s (5×5×5 k-mesh) and 6 s (3×3×3 k-mesh, spin-polarised) on 4 vCPUs (Intel Xeon).", "r²SCAN+rVV10 relaxation (10 atoms, 3×3×3 k-mesh, 5 steps): 6 s on 4 vCPUs (Intel Xeon).", "r²SCAN+rVV10 single point with band energies, 2 runs (10 atoms, 3×3×3 k-mesh): 4 s (bands at 2 k-points) and 6 s (bands at 20 k-points) on 4 vCPUs (Intel Xeon).", "Together these used 2.9 vCPU-minutes."]}}